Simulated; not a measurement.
{"formula": "CaMgAg4Ga2", "space_group": "R-3m", "property": "optical response and colour of a metal", "method": {"name": "r²SCAN", "program": "dft", "known_error": "In our tests on 21 metals, its reflectance near 633 nm missed the measured one by 4 percentage points in the median, but by 19 to 28 in copper, TiN and AuAl₂, and in an earlier test by 38 in VN."}, "notes": ["The spectrum is that of independent particles, without local fields or spin–orbit coupling. The free electrons' damping isn't calculated, but taken as 0.1 eV. The transitions between bands are smeared by 0.1 eV, and their lifetimes, which would smooth peaks and dips, are left out.", "A reflectance is a flat surface's at normal incidence, and the colour is that of its mirror reflection in daylight. They and ε are means over polarisations. The film is free-standing and has that mean ε, and the sunlight is AM1.5G. The sphere is far smaller than the wavelength, and a value for a range is a mean over photon energy. The dip is the lowest clear local minimum from 390 to 750 nm, and its place is only rough.", "r²SCAN puts the filled d bands of Ag too high, so any transitions from them begin too low, in a true metal by some tenths of an eV.", "The lowest plasmon is taken as the first energy at which ε₁ rises through zero with an ε₂ under 2, or under 5 if that zero is sharp. The strongest peak of energy loss can lie far higher. Over 8 eV ε₁ often grazes zero, so the plasmon can be many eV wide, and another zero could have counted. Its energy hasn't been tested against measurement."], "structure": {"cell": {"a": 4.582, "c": 24.943}, "sites": [["Ca", "3a", 0, 0, 0], ["Mg", "3b", 0, 0, 0.5], ["Ag", "6c", 0, 0, 0.1294], ["Ag", "6c", 0, 0, 0.3944], ["Ga", "6c", 0, 0, 0.2486]], "relaxed_in": "r²SCAN", "starting_structure": "a calculated one from the Alexandria database"}, "values": {"unscreened_plasma_energy_of_free_electrons_eV": 6.34, "least_unscreened_plasma_energy_over_polarisations_eV": 5.49, "polarisation_of_plasmon_and_onset": "across c", "lowest_plasmon_eV": 10.8, "interband_onset_eV": null, "reflectance_percent": {"450 nm": 52, "550 nm": 67, "633 nm": 72, "650 nm": 72}, "permittivity_at_633_nm": {"ε1": -14, "ε2": 14}, "dip_in_reflectance": {"wavelength_nm": 460, "reflectance_percent": 52}, "interband_ε2": {"0.5 eV": 64, "0.75 eV": 34, "1 eV": 28, "1.25 eV": 24, "1.5 eV": 17, "2 eV": 13, "3 eV": 13, "5 eV": 3.6}, "plasmonic_quality_−ε1/ε2_at_633_nm": 0.96, "colour_CIELAB": {"L*": 85, "a*": 1, "b*": 12, "C*": 12}, "sunlight_absorbed_by_an_opaque_piece_percent": 28, "daylight_through_a_10_nm_film_percent": 33, "width_of_hyperbolic_range_eV": 0.0, "absorption_of_a_small_sphere_in_water_um2_per_um3": {"400 to 700 nm": 21, "700 to 1350 nm": 3.8}, "mean_interband_ε2_from_800_to_2500_nm": 30}, "ground_state": {"method": "r²SCAN", "program": "dft", "energy_above_hull_meV_per_atom": 124, "magnetic_order": "none"}, "notes_on_the_results": {"notes": ["The free electrons' plasma energy is 6.34 eV (6.7 across c and 5.5 along c). The plasmon is given for light polarised across c, where the crystal conducts best. With the transitions between bands, the lowest plasmon lies at 10.80 eV, where that polarisation's ε₁ rises through zero and ε₂, with the free electrons' part, is 1.1.", "Up to 8 eV, the mean ε₂ of the transitions between bands has a local peak of 13 at 3.0 eV. For light polarised across c, the ε₂ of the transitions between bands is already over 1 at 0.3 eV, the lowest energy that is looked at, so no onset is given. A clear window, in which it stays under 1 just above the plasmon, is looked for only where the plasmon lies under 5 eV.", "At 633 nm, depending on the polarisation, it reflects 73% across c and 70% along c, a contrast of 3 points.", "The absorption of a small sphere of it in water has no strong, clear peak between 0.5 and 5 eV, but rises to 127 μm² per μm³ by 5 eV. The sphere's plasmon needs ε₁ near −3.5 and a small ε₂."]}, "run_times": {"this_property": ["r²SCAN single point with independent-particle optics (8 atoms, 400 k-points, 112 bands, k·p interpolation between the k-points): 2.3 min on 4 vCPUs (Intel Xeon)."]}}